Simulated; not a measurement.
{"formula": "La2PtCuAu", "space_group": "P2_1/m", "property": "Mössbauer parameters", "of": {"nucleus": "197Au"}, "method": {"name": "r²SCAN", "program": "dft", "known_error": "Those of linear gold(I) were 11 to 38% too small, and those of square-planar gold(III) up to 1.9 mm/s off, most of all where the measured one is near zero."}, "notes": ["Spin–orbit coupling is left out, which can move the gradients at and beside Pt and Au. In our tests it moved some heavy elements' by next to nothing, and Bi's in Bi₂Se₃ by over half.", "Where the asymmetry is near 1, the signs and Vzz's axis say little.", "The line was fitted to shifts from −1.47 to +2.45 mm/s, so one outside that range may be further off."], "values": {"sites": {"Au": {"isomer_shift_mm_per_s": null, "quadrupole_splitting_mm_per_s": -2.37, "Vzz_1e21_V_per_m2": -19.6, "asymmetry": 0.95, "Vzz_axis": "at 55° to its shortest bond (to Cu)"}}}, "structure": {"cell": {"a": 7.515, "b": 4.483, "c": 7.42, "beta": 108.15}, "sites": [["La", "2e", 0.0575, 0.25, 0.2057], ["La", "2e", 0.6398, 0.25, 0.3505], ["Pt", "2e", 0.091, 0.25, 0.6214], ["Cu", "2e", 0.3411, 0.25, 0.952], ["Au", "2e", 0.6576, 0.25, 0.8357]], "relaxed_in": "r²SCAN", "starting_structure": "a calculated one from the Alexandria database"}, "ground_state": {"method": "r²SCAN", "program": "dft", "energy_above_hull_meV_per_atom": 87, "magnetic_order": "none"}, "notes_on_the_results": {"notes": ["The parameters are for atoms at rest. Velocities are for the γ ray of 77.3 keV. The splitting has the sign of eQVzz, for the ground level's tabulated quadrupole moment Q of +547 mb (Stone, IAEA, INDC(NDS)-0833, 2021).", "At Au the isomer shift comes out as +6.29 mm/s.", "By Löwdin's projections in the DFT code, Au's d orbitals hold 9.63 electrons, and dxy + dx²−y² − (dxz + dyz)/2 − dz² is −0.03, with z along the axis of Vzz. These counts move charge from anions to cations, so they compare only between sites with like neighbours, and to about 0.03 electron. A positive imbalance makes Vzz more positive, but uneven p orbitals, which aren't counted, often outweigh it.", "The isomer shift is against a source in Pt, from the density at the nucleus by a straight line that is fitted to the measured shifts of 12 sites. It misses those by nearly a fifth of their range, so the shift isn't given as a value."]}, "run_times": {"this_property": ["r²SCAN single point with electric field gradients (10 atoms, 1,584 k-points): 3.1 min on 16 vCPUs (Intel Xeon).", "r²SCAN single point with electric field gradients on a coarser k-mesh as a check (10 atoms, 864 k-points): 2.4 min on 4 vCPUs (Intel Xeon).", "r²SCAN single point (10 atoms, 384 k-points): 17 s on 16 vCPUs (AMD EPYC).", "Together these used 64 vCPU-minutes."]}}